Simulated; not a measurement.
{"formula": "SrCaY2S4", "space_group": "P2/m", "property": "band gap", "method": {"name": "HSE06, without phonons or spin–orbit coupling", "program": "dft", "known_error": "In our tests HSE06 closed several narrow gaps, of up to 0.3 eV, and an optical one of 0.75 eV. A zero can also be false where the real crystal has a lower symmetry."}, "notes": ["The calculation keeps the crystal's symmetry, so it could miss a gap that needs orbitals or charges to order, or atoms to pair."], "values": {"band_gap_eV": 0.0}, "structure": {"cell": {"a": 6.902, "b": 3.986, "c": 7.033, "beta": 109.06}, "sites": [["Sr", "1a", 0, 0, 0], ["Ca", "1e", 0.5, 0.5, 0], ["Y", "1f", 0, 0.5, 0.5], ["Y", "1g", 0.5, 0, 0.5], ["S", "2m", 0.2526, 0, 0.7398], ["S", "2n", 0.2608, 0.5, 0.2651]], "relaxed_in": "r²SCAN", "starting_structure": "a calculated one from the Alexandria database"}, "ground_state": {"method": "r²SCAN", "program": "dft", "energy_above_hull_meV_per_atom": 35, "band_gap_eV": 0.0, "magnetic_order": "none"}, "run_times": {"this_property": ["HSE06 single point with band energies (8 atoms, 80 k-points, bands at 9 k-points): 20 s on 16 vCPUs (AMD EPYC)."]}}